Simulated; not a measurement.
{"formula": "Sc4NiPt5", "space_group": "C2/m", "property": "Bader charges", "method": {"name": "r²SCAN, with Bader's analysis of the density", "program": "our DFT code", "known_error": "In our tests on over 100 crystals, our DFT code's and VASP's mean charges of an element differed by 0.01 e in the median, and by about 0.3 e at most, in perchlorates, where our DFT code's match a calculation with all the electrons."}, "notes": ["Sites are numbered by element in the order of the structure's list, and are given only where an element's atoms differ by 0.05 e or more.", "A Bader charge is not an oxidation state: in a salt it's usually smaller, and in an alloy it also counts how the atoms share the space.", "Our own script averages the atoms' charges, and gives any maximum of the density on a bond between two like atoms of a non-metal or metalloid to those atoms.", "Electrons between the atoms, as in an electride, count as an atom's unless the density has a maximum there.", "The values leave out spin–orbit coupling."], "values": {"mean_charges_e": {"Sc": 1.69, "Ni": 0.0, "Pt": -1.35}, "charges_of_unlike_sites_e": {"Pt1": -0.95, "Pt2": -1.62, "Pt3": -1.28}, "mean_basin_volumes_Å3": {"Sc": 10.3, "Ni": 13.1, "Pt": 23.7}}, "structure": {"cell": {"a": 15.504, "b": 4.3, "c": 5.274, "beta": 100.42}, "sites": [["Sc", "4i", 0.1698, 0, 0.3167], ["Sc", "4i", 0.3867, 0, 0.2273], ["Ni", "2a", 0, 0, 0], ["Pt", "2c", 0, 0, 0.5], ["Pt", "4i", 0.2336, 0, 0.8301], ["Pt", "4i", 0.4392, 0, 0.758]], "relaxed_in": "r²SCAN", "starting_structure": "a calculated one from the Alexandria database"}, "ground_state": {"method": "r²SCAN", "program": "our DFT code", "energy_above_hull_meV_per_atom": 33, "magnetic_order": "none"}, "run_times": {"this_property": ["Our DFT code, r²SCAN single point with Bader charges (10 atoms, 576 k-points): 22 s on 16 vCPUs (AMD EPYC)."]}}